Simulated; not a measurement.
{"material": "amorphous Hf₅₃La₄₇ oxynitride with 49% N", "family": "amorphous high-κ oxides", "design": {"base": "Hf", "second": "La", "second_percent": 47, "third": null, "third_percent": 0, "fourth": null, "fourth_percent": 0, "nitrogen": 49}, "nominal_atomic_percent": {"Hf": 21.92, "La": 19.44, "N": 28.73, "O": 29.91}, "method": "One cell of this glass, which learned potentials quenched from the melt and DFT then relaxed. One cell's values scatter about the glass's. Springs kept the hot anions from pairing. So fast a quench leaves more disorder than a real glass has, and the composition may really crystallise or unmix. VASP then calculated the cells in r²SCAN+rVV10 at one k-point, without spin. A cell counts as relaxed if no force is over 0.15 eV/Å. A learned potential proposes how the ions follow a strain or a field, and directions in which it slides are pinned. That can leave one cell's modulus a fifth too high. The moduli are Voigt's averages, an upper bound. Neighbours are counted within 1.32 times the cation's usual distance to its three nearest anions, and their means are over the cations. The mean bond length averages each kind of bond's median. The formation energy is from the elements' crystals and molecules, whose runs had their own cutoff and k-meshes, with no correction. The electrons' responses are plain r²SCAN's. The spectrum is of independent electrons on a finer mesh, with the empty bands raised by HSE06's shift. Tauc's line is fitted where α is 30,000 to 200,000 per cm, and no gap is given where it ends well below the cells' lowest transitions. The index is at 633 nm, from ε∞ in a finite field, with that spectrum's dispersion.", "check_against_measurements": {"summary": "Against measurements on dense films and bulk glasses of oxides and oxynitrides, this method's mean error, and its root-mean-square error in a change, were: density 1% low and 5% (45 cases); Young's modulus 18% low and 21% (29 cases); index 1% high and 3% (34 cases); dielectric constant κ 3% low and 37% (76 cases); Tauc gap 13% low and 23% (31 cases, and 1 with no value). Over amorphous materials of all sorts, they were 1% high and 2% for 50 bond lengths, and 1% high and 13% for 53 coordination numbers. No formation energy or thermal conductivity was compared.", "properties": {"density": {"bar": "met", "least_change_taken_as_resolved": "12%"}, "Young's modulus": {"bar": "missed, with an error in a change of 21% (23% among films), against a bar of 11% and 64% for predicting no change", "least_change_taken_as_resolved": "26%"}, "refractive index": {"bar": "missed, with an error in a change of 4.1% among films, against a bar of 3.5% and 19% for predicting no change", "least_change_taken_as_resolved": "7%"}, "dielectric constant κ": {"bar": "missed, with an error in a change of 37% (45% among films), against a bar of 15% and 90% for predicting no change", "least_change_taken_as_resolved": "57%"}, "Tauc gap": {"bar": "missed, with an error in a change of 23%, against a bar of 9% and 39% for predicting no change", "least_change_taken_as_resolved": "26%"}, "mean bond length": {"bar": "missed, with an error in a change of 2.7% among films, against a bar of 2% and 22% for predicting no change", "least_change_taken_as_resolved": "4%"}, "mean coordination number": {"bar": "missed, with an error in a change of 13% (15% among films), against a bar of 10% and 69% for predicting no change", "least_change_taken_as_resolved": "17%"}}}, "known_limit": "In the comparison with measurements, five of nine films with much La or Zr had a calculated κ of 1.6 to 1.8 times the measured one, though two of LaLuO₃ had a third too little. So a rise in κ that comes from adding either may not be real.", "atoms_in_the_cell": {"Hf": 23, "La": 20, "N": 30, "O": 31}, "density_g_per_cm3": 7.831, "youngs_modulus_gpa": 104.395, "mean_coordination": 5.605, "mean_bond_length_angstrom": 2.3, "formation_energy_ev_per_atom": -2.667, "static_dielectric_constant": 22.722, "refractive_index": 2.392, "tauc_gap_ev": 3.125, "bulk_modulus_gpa": 98.067, "shear_modulus_gpa": 39.466, "electronic_dielectric_constant": 5.349, "hse06_gap_between_levels_at_gamma_ev": 3.043, "failures": [], "structure_from_the_learned_potential": {"cubic_cell_side_angstrom": 11.8, "positions_angstrom": {"Hf": [[11.254, 6.435, 8.587], [1.789, 3.758, 6.212], [9.645, 7.043, 3.398], [5.308, 8.334, 7.942], [0.064, 1.092, 1.787], [10.352, 3.27, 7.326], [1.241, 0.863, 5.525], [10.439, 2.726, 11.456], [4.223, 5.967, 2.136], [9.056, 6.34, 6.384], [3.709, 11.359, 6.9], [11.081, 6.315, 11.688], [6.505, 7.238, 4.2], [5.231, 3.145, 0.567], [2.471, 2.939, 3.054], [0.6, 6.349, 5.063], [5.39, 6.496, 10.5], [2.345, 6.54, 7.629], [8.84, 9.381, 6.479], [2.573, 1.112, 11.705], [1.334, 7.533, 2.003], [9.284, 0.824, 9.32], [6.942, 0.943, 7.497]], "La": [[9.508, 0.843, 5.215], [10.961, 10.063, 11.474], [8.048, 0.948, 1.294], [0.016, 10.053, 3.768], [7.335, 3.637, 4.046], [5.256, 11.238, 10.052], [2.286, 4.846, 11.308], [0.737, 1.322, 9.074], [7.856, 5.383, 1.124], [4.358, 2.833, 9.016], [7.982, 4.091, 9.492], [3.465, 8.692, 4.741], [0.554, 9.504, 7.304], [2.754, 8.603, 10.413], [5.5, 5.302, 7.014], [6.494, 10.804, 4.128], [6.729, 8.886, 1.059], [8.222, 8.363, 9.718], [10.915, 3.841, 3.486], [3.706, 10.816, 1.929]], "N": [[0.328, 1.214, 11.558], [5.212, 7.487, 6.032], [10.096, 2.132, 1.685], [7.409, 11.782, 9.125], [10.023, 7.974, 7.465], [4.036, 6.887, 8.937], [0.303, 2.296, 6.707], [1.764, 7.739, 6.061], [8.679, 1.883, 11.002], [4.655, 1.549, 11.318], [0.613, 5.398, 7.096], [1.389, 4.566, 4.365], [3.32, 4.473, 7.364], [3.923, 6.845, 0.243], [4.871, 0.758, 7.969], [10.656, 2.61, 9.297], [8.908, 1.737, 7.466], [5.424, 8.705, 3.227], [2.661, 2.12, 5.015], [1.126, 7.768, 8.805], [3.007, 10.92, 11.401], [5.586, 4.418, 10.815], [10.393, 5.918, 5.009], [3.665, 4.007, 1.672], [9.567, 5.105, 7.982], [2.455, 1.038, 1.958], [3.893, 9.774, 8.069], [11.678, 7.685, 3.395], [5.955, 5.56, 3.079], [8.438, 8.127, 4.968]], "O": [[7.189, 6.983, 11.444], [0.869, 5.72, 1.089], [6.187, 11.116, 1.726], [1.797, 0.022, 7.427], [11.078, 10.974, 1.779], [9.747, 4.68, 11.475], [8.926, 5.015, 3.071], [9.93, 6.824, 1.383], [11.706, 0.813, 3.998], [6.761, 6.375, 8.79], [4.519, 10.965, 5.085], [1.734, 10.619, 5.23], [10.514, 10.453, 5.844], [7.237, 9.043, 7.709], [0.633, 8.188, 0.167], [8.685, 9.793, 11.665], [0.778, 3.06, 2.114], [7.814, 7.502, 2.51], [2.034, 9.374, 2.564], [5.696, 8.793, 10.201], [2.792, 6.801, 3.226], [0.318, 5.352, 10.186], [7.704, 11.28, 6.128], [7.358, 5.503, 5.559], [6.912, 3.025, 1.652], [9.513, 3.146, 5.245], [10.325, 7.471, 10.25], [2.335, 2.71, 10.273], [7.68, 1.146, 3.779], [10.795, 11.233, 9.313], [6.489, 3.107, 7.917]]}}, "structure_relaxed_by_dft": {"cubic_cell_side_angstrom": 11.826, "positions_angstrom": {"Hf": [[11.265, 6.472, 8.593], [1.801, 3.796, 6.221], [9.658, 7.049, 3.409], [5.324, 8.36, 7.965], [0.043, 1.092, 1.81], [10.39, 3.27, 7.346], [1.282, 0.887, 5.53], [10.459, 2.739, 11.474], [4.201, 5.987, 2.138], [9.055, 6.351, 6.399], [3.717, 11.365, 6.943], [11.115, 6.329, 11.701], [6.504, 7.238, 4.207], [5.234, 3.162, 0.569], [2.454, 2.99, 3.046], [0.614, 6.388, 5.05], [5.423, 6.5, 10.529], [2.352, 6.594, 7.643], [8.858, 9.406, 6.487], [2.577, 1.094, 11.758], [1.318, 7.557, 1.997], [9.306, 0.798, 9.341], [6.962, 0.929, 7.502]], "La": [[9.542, 0.847, 5.234], [10.96, 10.093, 11.526], [8.06, 0.952, 1.3], [0.054, 10.08, 3.785], [7.315, 3.634, 4.074], [5.322, 11.264, 10.107], [2.29, 4.862, 11.259], [0.735, 1.33, 9.106], [7.921, 5.367, 1.124], [4.377, 2.824, 9.036], [8.007, 4.083, 9.493], [3.473, 8.722, 4.761], [0.546, 9.552, 7.341], [2.785, 8.631, 10.444], [5.502, 5.325, 7.048], [6.539, 10.794, 4.136], [6.731, 8.875, 1.039], [8.256, 8.356, 9.711], [10.921, 3.838, 3.519], [3.726, 10.847, 1.979]], "N": [[0.329, 1.18, 11.596], [5.194, 7.516, 6.057], [10.12, 2.156, 1.672], [7.446, 11.783, 9.118], [10.019, 7.999, 7.506], [4.055, 6.895, 8.965], [0.314, 2.321, 6.69], [1.743, 7.798, 6.076], [8.694, 1.902, 11.008], [4.665, 1.566, 11.349], [0.633, 5.44, 7.081], [1.395, 4.593, 4.351], [3.319, 4.488, 7.415], [3.973, 6.88, 0.251], [4.895, 0.733, 8.029], [10.684, 2.611, 9.31], [8.925, 1.74, 7.497], [5.423, 8.709, 3.237], [2.697, 2.153, 5.005], [1.142, 7.801, 8.825], [3.049, 10.93, 11.493], [5.609, 4.422, 10.838], [10.421, 5.956, 5.022], [3.632, 4.035, 1.622], [9.608, 5.137, 7.985], [2.431, 1.043, 1.978], [3.869, 9.773, 8.112], [11.69, 7.71, 3.393], [5.933, 5.556, 3.083], [8.44, 8.156, 4.974]], "O": [[7.232, 6.954, 11.446], [0.899, 5.745, 1.043], [6.233, 11.111, 1.712], [1.813, 0.06, 7.446], [11.02, 11.009, 1.824], [9.765, 4.691, 11.464], [8.913, 5.013, 3.121], [9.976, 6.756, 1.41], [11.743, 0.813, 4.019], [6.78, 6.404, 8.784], [4.604, 10.972, 5.164], [1.804, 10.681, 5.243], [10.538, 10.46, 5.852], [7.25, 9.07, 7.719], [0.61, 8.218, 0.166], [8.675, 9.832, 11.653], [0.748, 3.064, 2.127], [7.822, 7.502, 2.507], [2.033, 9.387, 2.565], [5.717, 8.797, 10.24], [2.761, 6.819, 3.232], [0.308, 5.369, 10.186], [7.743, 11.303, 6.13], [7.351, 5.558, 5.562], [6.909, 3.029, 1.664], [9.514, 3.149, 5.28], [10.353, 7.498, 10.273], [2.333, 2.693, 10.301], [7.713, 1.13, 3.781], [10.835, 11.236, 9.333], [6.499, 3.103, 7.919]]}}, "run_times": ["melt and quench on the learned potential PET-MAD-S 1.6 (with VASP's single points, to correct its pressure), 6 runs (99 to 104 atoms): 10,231 to 11,670 s each on 4 vCPUs (AMD EPYC).", "r²SCAN+rVV10 relaxation in VASP, 6 runs (99 to 104 atoms): 629 to 3,431 s each on 16 vCPUs (AMD EPYC).", "r²SCAN response to a field in VASP, 4 runs (99 to 104 atoms): 4,752 to 6,548 s each on 16 vCPUs (AMD EPYC).", "r²SCAN+rVV10 force constants in VASP, 4 runs (99 to 104 atoms): 1,161 to 1,715 s each on 16 vCPUs (AMD EPYC).", "r²SCAN+rVV10 elastic constants in VASP, 6 runs (99 to 104 atoms): 2,060 to 5,788 s each on 16 vCPUs (AMD EPYC, Intel Xeon).", "HSE06 levels in VASP, 4 runs (99 to 104 atoms): 375 to 658 s each on 16 vCPUs (AMD EPYC, Intel Xeon).", "r²SCAN optical spectrum in VASP, 4 runs (99 to 104 atoms): 1,284 to 1,600 s each on 16 vCPUs (AMD EPYC)."]}